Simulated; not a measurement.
{"material": "NiSb₂ on c-BN(001)", "family": "contacts to nitride semiconductors", "design": {"semiconductor": "c-BN", "face": "(001)", "contact": "NiSb2"}, "name": "NiSb₂ on c-BN(001)", "semiconductor": "c-BN", "semiconductor_face": "(001)", "contact": "NiSb2", "contact_structure": "relaxed from COD 9012553", "contact_space_group": "Pnnm", "spin": "none, so any magnetic order is left out", "terminating_element": null, "segregated_element": null, "method": "Periodic cells of alternating semiconductor and contact, each with two interfaces and its own orientation of the contact, which takes the strain. The learned potential PET-MAD chose each cell's endings and arrangement. Our DFT code then relaxed all but the semiconductor's middle in r²SCAN (PAW, 480 eV). A barrier joins r²SCAN's Fermi level to the bulk's HSE06 band edges through the electrostatic potential in that middle, with spin–orbit coupling in the valence edge. It and the interface energy are means of the cell's two interfaces. The interface energy is against the bulk semiconductor and the strained contact, whose strain energy is the learned potential's, at the chemical potentials given, which are in the middle of any range that is left free, and against the pure element for any added atoms. That with no reservoir has each cell at the potentials that favour it least, of those that the two crystals allow. A relaxation has settled once its forces are under 0.12 eV/Å and the next step promises under 0.03 eV, or once they are under 0.35 eV/Å and two steps have gained under 0.03 eV.", "check_against_measurements": {"summary": "This method failed its comparison with measurements on such contacts. Against published electron barriers of 13 contacts on GaN and AlN, it was 1.16 eV off (root mean square), though studies of n-type and p-type layers differ by more than that among themselves. Within one study, the difference between two contacts was 1.00 eV off, which is worse than the 0.42 eV of predicting none. AlGaN₂, BN, most compounds and interface energies are unchecked. That comparison came before the search was made to favour stoichiometric faces, and a rerun of most of its cases was still worse than predicting none. The calculated gaps of GaN and AlN are 3.15 and 5.61 eV, against a measured 3.43 (Liu et al., MRS Proceedings) and 6.02 (Physical Review B 82, 075208, 2010). So these values are this method's, and aren't known to be a real contact's.", "properties": {}}, "notes": ["every interface is clean and at 0 K; the search lets the outer 3 to 4 Å of each crystal mix, which for a reactive metal can take up most or all of the contact, as that may be only 11 Å thick", "the search is short and can miss the lowest arrangement, and the barriers have no image lowering or band bending", "the k-mesh is shifted to leave out the zone's centre, so states at a band's very edge aren't sampled; a negative barrier means that the Fermi level lies in the band, and its size is rough", "VASP supplied the band edges' small steps from the k-mesh to the true extrema, and the spin–orbit shift", "in choosing the cells, any more or less N than a stoichiometric face has was priced at whichever end of the semiconductor's range of chemical potentials favours it least"], "electron_barrier_eV": 2.57, "hole_barrier_eV": 3.21, "hse06_band_gap_eV": 5.78, "interface_energy_J_per_m2": 5.05, "interface_energy_with_no_reservoir_J_per_m2": 5.14, "values_are": "means over the cells", "cells_without_a_result": 0, "barrier_standard_error_eV": 0.19, "barrier_standard_error_is": "from the 0.27 eV by which such a contact's cells usually scatter", "chemical_potentials_against_the_elements_eV": {"B": -1.32, "N": -1.32, "Ni": -0.29, "Sb": -0.15}, "cells": [{"contact_face": "(010)", "contact_strains_percent": [-1.0, -1.6], "area_angstrom2": 39.2, "formula": "B54N54Ni11Sb16", "electron_barrier_eV": 2.53, "hole_barrier_eV": 3.25, "interface_energy_J_per_m2": 5.04, "rough_electron_barriers_at_the_semiconductors_upper_and_lower_faces_from_the_field_in_its_middle_eV": [2.62, 2.45], "k_mesh": [6, 4, 1], "largest_force_eV_per_angstrom": 0.253, "relaxation_settled": true, "thickest_mixed_layer_angstrom": 0.0, "contact_atoms": 27, "contact_atoms_over_3.6_angstrom_from_the_semiconductors": 15, "structure_from_the_learned_potential": {"lattice_angstrom": [[5.11, 0.0, 0.0], [0.0, 7.665, 0.0], [-0.669, -2.186, 30.252]], "species": ["Sb", "Sb", "Ni", "Ni", "Sb", "Sb", "Sb", "Sb", "Ni", "N", "N", "N", "B", "B", "B", "B", "B", "B", "N", "N", "N", "N", "N", "N", "B", "B", "B", "B", "B", "B", "N", "N", "N", "N", "N", "N", "B", "B", "B", "B", "B", "B", "N", "N", "N", "N", "N", "N", "B", "B", "B", "B", "B", "B", "N", "N", "N", "N", "N", "N", "B", "B", "B", "B", "B", "B", "N", "N", "N", "N", "N", "N", "B", "B", "B", "B", "B", "B", "N", "N", "N", "N", "N", "N", "B", "B", "B", "B", "B", "B", "N", "N", "N", "N", "N", "N", "B", "B", "B", "B", "B", "B", "N", "N", "N", "N", "N", "N", "B", "B", "B", "B", "B", "B", "N", "N", "N", "Ni", "Ni", "Ni", "Ni", "Sb", "Sb", "Sb", "Sb", "Ni", "Ni", "Sb", "Sb", "Sb", "Sb", "Ni", "Ni", "Sb", "Sb"], "cartesian_positions_angstrom": [[3.655, 7.3, -12.47], [3.58, 3.56, -12.345], [5.061, 1.606, -11.509], [4.992, 5.432, -11.319], [1.36, 3.466, -10.458], [1.331, 7.42, -10.559], [3.521, 1.402, -9.656], [3.886, 5.471, -8.991], [1.351, 5.53, -8.891], [1.276, 7.525, -8.174], [3.835, 7.516, -8.155], [3.858, 2.676, -8.058], [2.53, 7.6, -7.33], [0.023, 7.614, -7.336], [0.286, 5.129, -7.156], [2.198, 5.127, -7.116], [4.878, 2.568, -7.064], [2.812, 2.584, -7.061], [2.536, 1.281, -6.374], [0.029, 1.271, -6.372], [2.515, 3.844, -6.326], [0.031, 3.833, -6.323], [2.544, 6.382, -6.309], [0.003, 6.392, -6.303], [1.279, 1.276, -5.426], [3.832, 6.377, -5.426], [3.838, 1.258, -5.409], [1.269, 6.406, -5.389], [3.834, 3.863, -5.389], [1.269, 3.815, -5.363], [3.833, 2.557, -4.531], [3.829, -0.002, -4.523], [3.834, 5.112, -4.512], [1.28, 2.543, -4.508], [1.277, 0.011, -4.515], [1.273, 5.11, -4.504], [2.55, 0.002, -3.601], [2.557, 2.553, -3.597], [2.554, 5.111, -3.598], [5.111, 0.004, -3.602], [5.111, 2.553, -3.597], [5.11, 5.11, -3.593], [2.555, 1.278, -2.71], [2.555, 3.832, -2.71], [2.555, 6.387, -2.71], [5.11, 1.278, -2.71], [5.11, 3.832, -2.71], [5.11, 6.387, -2.71], [3.832, 6.387, -1.807], [3.832, 1.278, -1.807], [3.832, 3.832, -1.807], [1.278, 6.387, -1.807], [1.278, 1.278, -1.807], [1.278, 3.832, -1.807], [3.832, 7.665, -0.903], [3.832, 2.555, -0.903], [3.832, 5.11, -0.903], [1.278, 7.665, -0.903], [1.278, 2.555, -0.903], [1.278, 5.11, -0.903], [0.0, 5.11, 0.0], [0.0, 0.0, 0.0], [0.0, 2.555, 0.0], [2.555, 5.11, 0.0], [2.555, 0.0, 0.0], [2.555, 2.555, 0.0], [0.0, 6.387, 0.903], [0.0, 1.278, 0.903], [0.0, 3.832, 0.903], [2.555, 6.387, 0.903], [2.555, 1.278, 0.903], [2.555, 3.832, 0.903], [1.278, 3.832, 1.807], [1.278, 6.387, 1.807], [1.278, 1.278, 1.807], [3.832, 3.832, 1.807], [3.832, 6.387, 1.807], [3.832, 1.278, 1.807], [1.278, 5.11, 2.71], [1.278, 7.665, 2.71], [1.278, 2.555, 2.71], [3.832, 5.11, 2.71], [3.832, 7.665, 2.71], [3.832, 2.555, 2.71], [2.553, 2.554, 3.599], [2.556, 5.105, 3.596], [2.556, -0.007, 3.595], [0.003, 2.552, 3.597], [0.001, 5.105, 3.597], [0.001, -0.008, 3.597], [0.002, 1.271, 4.504], [2.551, 1.276, 4.506], [0.007, 3.833, 4.515], [5.116, 6.374, 4.514], [2.553, 6.369, 4.514], [2.555, 3.836, 4.522], [3.826, 1.259, 5.369], [3.825, 6.396, 5.384], [1.285, 1.251, 5.389], [3.843, 3.833, 5.404], [1.288, 6.394, 5.407], [1.275, 3.834, 5.419], [3.832, 7.663, 6.273], [1.282, 7.634, 6.323], [3.859, 2.578, 6.32], [1.284, 2.583, 6.333], [3.825, 5.079, 6.339], [1.259, 5.095, 6.396], [0.018, 2.304, 7.04], [5.07, 5.361, 7.108], [2.577, 0.054, 7.189], [5.086, 7.647, 7.217], [2.584, 2.558, 7.267], [2.56, 5.042, 7.309], [0.041, 1.276, 8.028], [2.604, 1.266, 8.034], [4.89, 6.392, 8.098], [2.99, 6.368, 8.781], [2.628, 3.844, 8.931], [3.882, 1.475, 9.329], [1.362, 1.462, 9.379], [0.747, 6.728, 9.969], [0.159, 3.587, 10.05], [2.99, 5.133, 11.407], [2.896, 1.396, 11.59], [4.38, 7.06, 12.329], [4.376, 3.294, 12.49], [0.629, 1.335, 13.314], [0.729, 5.178, 13.253], [3.252, 7.088, 14.641], [3.244, 3.256, 14.72], [1.809, 1.342, 15.587], [1.806, 5.171, 15.562], [0.384, 7.082, 16.46], [0.367, 3.269, 16.57]]}, "structure_relaxed_in_r2scan": {"lattice_angstrom": [[5.11, 0.0, 0.0], [0.0, 7.665, 0.0], [-0.713, -2.141, 30.115]], "species": ["Sb", "Sb", "Ni", "Ni", "Sb", "Sb", "Sb", "Sb", "Ni", "N", "N", "N", "B", "B", "B", "B", "B", "B", "N", "N", "N", "N", "N", "N", "B", "B", "B", "B", "B", "B", "N", "N", "N", "N", "N", "N", "B", "B", "B", "B", "B", "B", "N", "N", "N", "N", "N", "N", "B", "B", "B", "B", "B", "B", "N", "N", "N", "N", "N", "N", "B", "B", "B", "B", "B", "B", "N", "N", "N", "N", "N", "N", "B", "B", "B", "B", "B", "B", "N", "N", "N", "N", "N", "N", "B", "B", "B", "B", "B", "B", "N", "N", "N", "N", "N", "N", "B", "B", "B", "B", "B", "B", "N", "N", "N", "N", "N", "N", "B", "B", "B", "B", "B", "B", "N", "N", "N", "Ni", "Ni", "Ni", "Ni", "Sb", "Sb", "Sb", "Sb", "Ni", "Ni", "Sb", "Sb", "Sb", "Sb", "Ni", "Ni", "Sb", "Sb"], "cartesian_positions_angstrom": [[3.697, 7.181, -12.446], [3.597, 3.488, -12.282], [5.086, 1.52, -11.516], [5.069, 5.338, -11.314], [1.339, 3.37, -10.338], [1.374, 7.364, -10.536], [3.565, 1.366, -9.657], [3.836, 5.446, -9.003], [1.311, 5.51, -8.794], [1.262, 7.519, -8.141], [3.83, 7.517, -8.153], [3.84, 2.688, -8.1], [2.521, 7.595, -7.33], [0.014, 7.61, -7.33], [0.156, 5.119, -7.153], [2.353, 5.121, -7.126], [4.919, 2.568, -7.132], [2.759, 2.578, -7.122], [2.553, 1.271, -6.369], [0.009, 1.274, -6.366], [2.54, 3.839, -6.315], [0.013, 3.833, -6.317], [2.552, 6.371, -6.288], [0.0, 6.37, -6.291], [1.28, 1.275, -5.459], [3.834, 6.372, -5.418], [3.834, 1.256, -5.434], [1.272, 6.401, -5.4], [3.832, 3.843, -5.39], [1.274, 3.82, -5.394], [3.836, 2.545, -4.517], [3.835, -0.004, -4.52], [3.834, 5.101, -4.5], [1.278, 2.546, -4.524], [1.279, 0.011, -4.52], [1.275, 5.104, -4.504], [2.554, 0.005, -3.616], [2.552, 2.55, -3.612], [2.551, 5.11, -3.605], [5.115, 0.005, -3.615], [5.117, 2.55, -3.61], [5.114, 5.11, -3.602], [2.555, 1.278, -2.71], [2.555, 3.832, -2.71], [2.555, 6.387, -2.71], [5.11, 1.278, -2.71], [5.11, 3.832, -2.71], [5.11, 6.387, -2.71], [3.832, 6.387, -1.807], [3.832, 1.278, -1.807], [3.832, 3.832, -1.807], [1.278, 6.387, -1.807], [1.278, 1.278, -1.807], [1.278, 3.832, -1.807], [3.832, 7.665, -0.903], [3.832, 2.555, -0.903], [3.832, 5.11, -0.903], [1.278, 7.665, -0.903], [1.278, 2.555, -0.903], [1.278, 5.11, -0.903], [0.0, 5.11, 0.0], [0.0, 0.0, 0.0], [0.0, 2.555, 0.0], [2.555, 5.11, 0.0], [2.555, 0.0, 0.0], [2.555, 2.555, 0.0], [0.0, 6.387, 0.903], [0.0, 1.278, 0.903], [0.0, 3.832, 0.903], [2.555, 6.387, 0.903], [2.555, 1.278, 0.903], [2.555, 3.832, 0.903], [1.278, 3.832, 1.807], [1.278, 6.387, 1.807], [1.278, 1.278, 1.807], [3.832, 3.832, 1.807], [3.832, 6.387, 1.807], [3.832, 1.278, 1.807], [1.278, 5.11, 2.71], [1.278, 7.665, 2.71], [1.278, 2.555, 2.71], [3.832, 5.11, 2.71], [3.832, 7.665, 2.71], [3.832, 2.555, 2.71], [2.551, 2.562, 3.612], [2.553, 5.109, 3.613], [2.552, -0.003, 3.61], [0.004, 2.559, 3.608], [0.002, 5.109, 3.609], [0.002, 0.002, 3.615], [0.001, 1.284, 4.512], [2.552, 1.283, 4.509], [0.001, 3.839, 4.51], [5.107, 6.379, 4.514], [2.547, 6.379, 4.516], [2.552, 3.838, 4.521], [3.826, 1.272, 5.4], [3.82, 6.388, 5.406], [1.285, 1.262, 5.414], [3.839, 3.835, 5.415], [1.278, 6.39, 5.428], [1.268, 3.844, 5.43], [3.828, 7.664, 6.268], [1.279, 7.641, 6.32], [3.848, 2.582, 6.317], [1.285, 2.585, 6.318], [3.818, 5.082, 6.333], [1.264, 5.104, 6.386], [0.015, 2.378, 7.086], [5.065, 5.29, 7.162], [2.577, 0.028, 7.211], [5.082, 7.644, 7.216], [2.573, 2.59, 7.264], [2.558, 5.039, 7.297], [0.039, 1.268, 8.026], [2.593, 1.284, 8.007], [4.882, 6.402, 8.087], [3.006, 6.374, 8.779], [2.627, 3.871, 8.939], [3.861, 1.411, 9.297], [1.356, 1.4, 9.352], [0.73, 6.67, 9.971], [0.138, 3.617, 9.827], [2.991, 5.064, 11.342], [2.927, 1.344, 11.575], [4.367, 7.011, 12.295], [4.379, 3.254, 12.412], [0.638, 1.295, 13.259], [0.713, 5.125, 13.202], [3.247, 7.06, 14.584], [3.265, 3.224, 14.672], [1.832, 1.304, 15.519], [1.816, 5.15, 15.464], [0.397, 7.062, 16.367], [0.415, 3.228, 16.475]]}}, {"contact_face": "(011)", "contact_strains_percent": [3.5, -1.6], "area_angstrom2": 39.2, "formula": "B54N54Ni9Sb18", "electron_barrier_eV": 2.61, "hole_barrier_eV": 3.17, "interface_energy_J_per_m2": 5.05, "rough_electron_barriers_at_the_semiconductors_upper_and_lower_faces_from_the_field_in_its_middle_eV": [2.51, 2.71], "k_mesh": [6, 4, 1], "largest_force_eV_per_angstrom": 0.333, "relaxation_settled": true, "thickest_mixed_layer_angstrom": 0.0, "contact_atoms": 27, "contact_atoms_over_3.6_angstrom_from_the_semiconductors": 17, "structure_from_the_learned_potential": {"lattice_angstrom": [[5.11, 0.0, 0.0], [0.0, 7.665, 0.0], [-0.311, 3.119, 31.781]], "species": ["Sb", "Sb", "Ni", "Ni", "Sb", "Sb", "Sb", "Sb", "Ni", "N", "N", "N", "B", "B", "B", "B", "B", "B", "N", "N", "N", "N", "N", "N", "B", "B", "B", "B", "B", "B", "N", "N", "N", "N", "N", "N", "B", "B", "B", "B", "B", "B", "N", "N", "N", "N", "N", "N", "B", "B", "B", "B", "B", "B", "N", "N", "N", "N", "N", "N", "B", "B", "B", "B", "B", "B", "N", "N", "N", "N", "N", "N", "B", "B", "B", "B", "B", "B", "N", "N", "N", "N", "N", "N", "B", "B", "B", "B", "B", "B", "N", "N", "N", "N", "N", "N", "B", "B", "B", "B", "B", "B", "N", "N", "N", "N", "N", "N", "B", "B", "B", "B", "B", "B", "N", "N", "N", "Sb", "Sb", "Ni", "Ni", "Sb", "Sb", "Sb", "Sb", "Ni", "Ni", "Sb", "Sb", "Sb", "Sb", "Ni", "Ni", "Sb", "Sb"], "cartesian_positions_angstrom": [[4.048, 7.566, -12.548], [3.735, 3.752, -12.47], [0.03, 1.866, -11.297], [2.634, 5.804, -11.241], [1.484, 0.156, -10.22], [1.393, 3.529, -10.006], [3.708, 1.839, -9.302], [3.834, 5.674, -9.071], [1.216, 5.657, -8.839], [1.269, 7.506, -8.094], [1.237, 2.552, -8.095], [3.823, 7.599, -8.081], [-0.001, 7.644, -7.262], [2.536, 7.632, -7.246], [2.381, 2.551, -7.182], [0.164, 2.561, -7.151], [2.264, 5.138, -7.129], [0.331, 5.133, -7.086], [2.556, 3.837, -6.348], [5.094, 3.838, -6.342], [2.543, 1.274, -6.333], [5.095, 1.278, -6.338], [2.551, 6.388, -6.279], [0.002, 6.386, -6.279], [3.827, 3.84, -5.423], [3.825, 1.281, -5.422], [3.829, 6.373, -5.397], [1.268, 1.269, -5.406], [1.279, 3.826, -5.376], [1.282, 6.403, -5.369], [3.825, 2.557, -4.526], [3.831, 7.668, -4.518], [1.27, 2.55, -4.52], [3.828, 5.099, -4.509], [1.279, 5.105, -4.502], [1.273, 0.008, -4.504], [2.557, 0.006, -3.605], [2.549, 2.554, -3.61], [2.559, 5.107, -3.598], [5.104, 0.006, -3.603], [5.103, 2.555, -3.611], [5.105, 5.105, -3.601], [2.555, 1.278, -2.71], [2.555, 3.832, -2.71], [2.555, 6.387, -2.71], [5.11, 1.278, -2.71], [5.11, 3.832, -2.71], [5.11, 6.387, -2.71], [3.832, 6.387, -1.807], [3.832, 1.278, -1.807], [3.832, 3.832, -1.807], [1.278, 6.387, -1.807], [1.278, 1.278, -1.807], [1.278, 3.832, -1.807], [3.832, 7.665, -0.903], [3.832, 2.555, -0.903], [3.832, 5.11, -0.903], [1.278, 7.665, -0.903], [1.278, 2.555, -0.903], [1.278, 5.11, -0.903], [0.0, 5.11, 0.0], [0.0, 0.0, 0.0], [0.0, 2.555, 0.0], [2.555, 5.11, 0.0], [2.555, 0.0, 0.0], [2.555, 2.555, 0.0], [0.0, 6.387, 0.903], [0.0, 1.278, 0.903], [0.0, 3.832, 0.903], [2.555, 6.387, 0.903], [2.555, 1.278, 0.903], [2.555, 3.832, 0.903], [1.278, 3.832, 1.807], [1.278, 6.387, 1.807], [1.278, 1.278, 1.807], [3.832, 3.832, 1.807], [3.832, 6.387, 1.807], [3.832, 1.278, 1.807], [1.278, 5.11, 2.71], [1.278, 7.665, 2.71], [1.278, 2.555, 2.71], [3.832, 5.11, 2.71], [3.832, 7.665, 2.71], [3.832, 2.555, 2.71], [2.553, 2.561, 3.602], [2.554, 5.1, 3.606], [2.554, -0.009, 3.603], [0.003, 2.546, 3.59], [0.003, 5.123, 3.603], [0.002, -0.012, 3.61], [0.006, 3.84, 4.471], [2.549, 1.275, 4.508], [5.106, 1.26, 4.507], [2.556, 3.832, 4.512], [2.551, 6.373, 4.53], [0.002, 6.387, 4.556], [3.869, 3.824, 5.366], [1.251, 3.835, 5.379], [1.268, 1.272, 5.375], [3.83, 1.27, 5.378], [3.801, 6.388, 5.434], [1.311, 6.392, 5.443], [3.871, 2.58, 6.261], [1.245, 2.576, 6.267], [3.858, 5.035, 6.338], [3.796, 0.0, 6.347], [1.287, 0.003, 6.37], [1.295, 5.064, 6.385], [0.003, 2.265, 7.053], [2.545, 0.402, 7.102], [0.015, 5.368, 7.108], [2.542, 2.767, 7.164], [2.599, 4.62, 7.236], [-0.004, 7.646, 7.361], [2.52, 1.505, 8.019], [0.014, 1.289, 8.083], [5.046, 6.334, 8.134], [3.391, 5.579, 9.304], [3.78, 1.597, 9.63], [4.671, 3.725, 10.631], [2.442, 7.443, 10.715], [0.887, 5.631, 11.698], [1.136, 1.827, 11.728], [3.336, 3.393, 12.76], [3.818, 7.182, 12.796], [4.844, 1.582, 13.882], [2.278, 5.416, 13.888], [0.854, 3.573, 15.053], [1.159, 7.405, 15.065], [3.413, 1.301, 15.992], [3.718, 5.138, 16.001], [4.842, 7.138, 17.186], [2.288, 3.298, 17.168], [0.887, 1.445, 18.378], [1.163, 5.31, 18.334]]}, "structure_relaxed_in_r2scan": {"lattice_angstrom": [[5.11, 0.0, 0.0], [0.0, 7.665, 0.0], [-0.317, 3.031, 31.807]], "species": ["Sb", "Sb", "Ni", "Ni", "Sb", "Sb", "Sb", "Sb", "Ni", "N", "N", "N", "B", "B", "B", "B", "B", "B", "N", "N", "N", "N", "N", "N", "B", "B", "B", "B", "B", "B", "N", "N", "N", "N", "N", "N", "B", "B", "B", "B", "B", "B", "N", "N", "N", "N", "N", "N", "B", "B", "B", "B", "B", "B", "N", "N", "N", "N", "N", "N", "B", "B", "B", "B", "B", "B", "N", "N", "N", "N", "N", "N", "B", "B", "B", "B", "B", "B", "N", "N", "N", "N", "N", "N", "B", "B", "B", "B", "B", "B", "N", "N", "N", "N", "N", "N", "B", "B", "B", "B", "B", "B", "N", "N", "N", "N", "N", "N", "B", "B", "B", "B", "B", "B", "N", "N", "N", "Sb", "Sb", "Ni", "Ni", "Sb", "Sb", "Sb", "Sb", "Ni", "Ni", "Sb", "Sb", "Sb", "Sb", "Ni", "Ni", "Sb", "Sb"], "cartesian_positions_angstrom": [[3.996, 7.556, -12.538], [3.73, 3.741, -12.484], [0.023, 1.857, -11.331], [2.598, 5.759, -11.254], [1.472, 0.139, -10.217], [1.399, 3.525, -10.032], [3.667, 1.831, -9.368], [3.87, 5.689, -9.08], [1.244, 5.626, -8.788], [1.29, 7.506, -8.096], [1.247, 2.559, -8.096], [3.846, 7.593, -8.091], [0.023, 7.642, -7.278], [2.554, 7.628, -7.263], [2.397, 2.543, -7.207], [0.15, 2.552, -7.184], [2.386, 5.133, -7.165], [0.219, 5.138, -7.132], [2.567, 3.838, -6.35], [5.094, 3.843, -6.349], [2.552, 1.278, -6.339], [5.103, 1.28, -6.339], [2.563, 6.372, -6.283], [0.008, 6.379, -6.281], [3.83, 3.845, -5.436], [3.828, 1.279, -5.438], [3.839, 6.373, -5.407], [1.279, 1.272, -5.426], [1.284, 3.831, -5.404], [1.286, 6.394, -5.391], [3.832, 2.563, -4.529], [3.835, 7.665, -4.516], [1.279, 2.558, -4.521], [3.835, 5.1, -4.504], [1.281, 5.101, -4.503], [1.278, 0.007, -4.514], [2.557, 0.004, -3.615], [2.56, 2.555, -3.616], [2.56, 5.106, -3.606], [5.11, 0.004, -3.613], [5.107, 2.556, -3.617], [5.11, 5.106, -3.606], [2.555, 1.278, -2.71], [2.555, 3.832, -2.71], [2.555, 6.387, -2.71], [5.11, 1.278, -2.71], [5.11, 3.832, -2.71], [5.11, 6.387, -2.71], [3.832, 6.387, -1.807], [3.832, 1.278, -1.807], [3.832, 3.832, -1.807], [1.278, 6.387, -1.807], [1.278, 1.278, -1.807], [1.278, 3.832, -1.807], [3.832, 7.665, -0.903], [3.832, 2.555, -0.903], [3.832, 5.11, -0.903], [1.278, 7.665, -0.903], [1.278, 2.555, -0.903], [1.278, 5.11, -0.903], [0.0, 5.11, 0.0], [0.0, 0.0, 0.0], [0.0, 2.555, 0.0], [2.555, 5.11, 0.0], [2.555, 0.0, 0.0], [2.555, 2.555, 0.0], [0.0, 6.387, 0.903], [0.0, 1.278, 0.903], [0.0, 3.832, 0.903], [2.555, 6.387, 0.903], [2.555, 1.278, 0.903], [2.555, 3.832, 0.903], [1.278, 3.832, 1.807], [1.278, 6.387, 1.807], [1.278, 1.278, 1.807], [3.832, 3.832, 1.807], [3.832, 6.387, 1.807], [3.832, 1.278, 1.807], [1.278, 5.11, 2.71], [1.278, 7.665, 2.71], [1.278, 2.555, 2.71], [3.832, 5.11, 2.71], [3.832, 7.665, 2.71], [3.832, 2.555, 2.71], [2.553, 2.566, 3.607], [2.555, 5.107, 3.616], [2.555, -0.01, 3.612], [0.001, 2.562, 3.598], [0.001, 5.119, 3.61], [-0.0, -0.019, 3.619], [0.006, 3.849, 4.477], [2.551, 1.278, 4.497], [5.105, 1.262, 4.493], [2.556, 3.837, 4.512], [2.557, 6.378, 4.538], [0.005, 6.383, 4.56], [3.871, 3.824, 5.387], [1.247, 3.83, 5.395], [1.268, 1.276, 5.386], [3.829, 1.273, 5.391], [3.804, 6.398, 5.469], [1.316, 6.401, 5.471], [3.862, 2.578, 6.269], [1.241, 2.569, 6.264], [3.854, 5.035, 6.342], [3.802, 0.013, 6.358], [1.295, 0.017, 6.37], [1.295, 5.066, 6.369], [-0.006, 2.273, 7.056], [2.553, 0.405, 7.123], [0.02, 5.364, 7.094], [2.526, 2.765, 7.172], [2.59, 4.643, 7.258], [0.025, 7.649, 7.39], [2.519, 1.514, 8.034], [0.023, 1.301, 8.084], [5.073, 6.32, 8.125], [3.393, 5.586, 9.288], [3.789, 1.592, 9.628], [4.669, 3.73, 10.632], [2.422, 7.447, 10.727], [0.871, 5.648, 11.7], [1.124, 1.837, 11.748], [3.349, 3.4, 12.768], [3.786, 7.171, 12.817], [4.82, 1.566, 13.9], [2.26, 5.395, 13.904], [0.871, 3.547, 15.071], [1.11, 7.374, 15.086], [3.402, 1.248, 16.009], [3.698, 5.086, 16.002], [4.811, 7.078, 17.202], [2.271, 3.248, 17.184], [0.864, 1.383, 18.404], [1.129, 5.237, 18.361]]}}], "notes_on_the_results": {"notes": ["the search could add or remove atoms at the chemical potentials given, as if from a reservoir, and the interface energy includes what that gained; had the two crystals been their only source, with pure elements left over, the same cells would give 5.14 J/m², or less if those elements reacted in turn"]}, "run_times": ["structure search with the learned potential PET-MAD, 2 runs (135 atoms): 563 to 717 s each on 16 vCPUs (AMD EPYC, Intel Xeon).", "r²SCAN relaxation in our DFT code, 2 runs (135 atoms): 276 to 577 s each on 16 vCPUs (Intel Xeon).", "r²SCAN single point in our DFT code (135 atoms): 495 s on 16 vCPUs (Intel Xeon).", "r²SCAN single point in our DFT code (135 atoms): 115 s on 16 vCPUs (Intel Xeon)."]}